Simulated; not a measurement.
{"formula": "Lu2Mo4O15", "space_group": "P2_1/c", "property": "band gap under pressure", "method": {"name": "r²SCAN, from cells of slightly less and more volume with the shape and atoms relaxed, at 0 K", "program": "dft", "known_error": "In our tests of r²SCAN on nine mostly stiff crystals without moments, the gap's dE/d ln V was on average 1.0 eV from the measured one and its dE/dP 7 meV per GPa, though a soft crystal's error per GPa can be many times that."}, "notes": ["The remaining notes are on the crystal's structure and ground state.", "In a wide-gap oxide of Ti, V, Nb, Ta, Mo or W, the gap in r²SCAN is typically 0 to 15% below the measured edge of absorption, by our tests."], "caution": "Some of these results are doubtful; see the notes after them.", "structure": {"cell": {"a": 6.743, "b": 9.487, "c": 10.467, "beta": 105}, "sites": [["Lu", "4e", 0.2894, 0.0225, 0.7249], ["Mo", "4e", 0.1196, 0.0969, 0.1568], ["Mo", "4e", 0.4211, 0.7432, 0.9902], ["O", "2a", 0, 0, 0], ["O", "4e", 0.0493, 0.0295, 0.2944], ["O", "4e", 0.1125, 0.2198, 0.6472], ["O", "4e", 0.256, 0.6353, 0.3825], ["O", "4e", 0.2808, 0.6524, 0.0845], ["O", "4e", 0.3793, 0.0559, 0.1835], ["O", "4e", 0.3779, 0.1657, 0.8993], ["O", "4e", 0.475, 0.1242, 0.603]], "relaxed_in": "r²SCAN", "starting_structure": "a calculated one from the Materials Project"}, "values": {"gap_slope_with_pressure_meV_per_GPa": 4.3, "gap_slope_with_log_volume_eV": -0.21, "least_direct_gap_slope_with_log_volume_eV": null, "hydrostatic_bulk_modulus_GPa": 48.0}, "ground_state": {"method": "r²SCAN", "program": "dft", "energy_above_hull_meV_per_atom": 0, "band_gap_eV": 3.72, "magnetic_order": "none"}, "notes_on_the_results": {"notes": ["With 2% less and more volume (steps of 0.02 in ln V), and the shape and atoms relaxed, the pressure changes by +1.01 and −0.91 GPa, which is a bulk modulus of 48.0 GPa. Each 1% of volume changes a by 0.43%, b by 0.13% and c by 0.36%, and the angles too.", "The r²SCAN gap changes by +1 meV when squeezed and by −7 meV when stretched, so dE/d ln V is −0.21 eV and dE/dP is 4.3 meV per GPa. The two sides differ, so that slope is rough.", "The least direct gap changes by −6 meV when squeezed and by −5 meV when stretched. Those make no single slope. The squeezed side alone gives a dE/d ln V of 0.28 eV and the stretched side −0.25, and neither counts as a result.", "A slope of under 1 eV in the volume is within the method's error, so even its sign is unsure."]}, "run_times": {"this_property": ["r²SCAN relaxation in a fixed cell, 9 runs (42 atoms, 60 k-points): from 50 s (4 steps) to 1.7 min (6 steps) on 16 vCPUs (AMD EPYC), summing to 11 min.", "r²SCAN single point with band energies, 3 runs (42 atoms, bands at 58 k-points): from 28 s (20 k-points) to 32 s (16 k-points) on 16 vCPUs (AMD EPYC), summing to 92 s.", "Together these used 3.3 vCPU-hours."]}}